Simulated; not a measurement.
{"title": "COF₂ breaking the Si–N back bond of (*N)₃SiF, on amorphous Si₃N₄ with 4.3 F and 4.3 NH per nm², at site 1", "sort": "cleavage of a back bond", "process": "chemical etching, by neutral molecules or atoms in a vacuum, with no ions, light or solvent", "equation": "(*N)₃SiF + COF₂(g) → (*N)₂SiF₂ + *N(COF)", "notation": "A star marks an atom that is bound to the rest of the solid, a dot a dangling bond, and (g) one molecule or atom in the gas.", "surface": "amorphous Si₃N₄ with 4.3 F and 4.3 NH per nm². The values are those of this slab's site 1 alone, and a glass's other sites can differ widely, even with the same formula.", "molecules": ["COF₂, carbonyl fluoride"], "series": [{"series": "A molecule breaks one of a surface atom's bonds (the proton's relay: none; the surface: amorphous Si₃N₄ with 4.3 F and 4.3 NH per nm²; the site: 1; the bond: to *N (a back bond); the atom's end groups: F; the atom's bonds to the solid: 3)", "what_changes": "the etchant", "here": "COF₂"}, {"series": "A molecule breaks one of a surface atom's bonds (the etchant: COF₂; the proton's relay: none; the atom's end groups: F; the atom's bonds to the solid: 3; the kind of bond: one to the solid)", "what_changes": "the surface and its site", "here": "amorphous Si₃N₄ with 4.3 F and 4.3 NH per nm²; site 1; (*N)₃SiF; bond to *N (a back bond)"}, {"series": "A molecule breaks one of a surface atom's bonds (the etchant: COF₂; the proton's relay: none; the surface: amorphous Si₃N₄ with 4.3 F and 4.3 NH per nm²; the site: 1; the atom's end groups at first: F; the kind of bond: one to the solid; the earlier steps' gas: HF)", "what_changes": "the number of earlier steps on that atom", "here": "0, (*N)₃SiF, bond to *N (a back bond)"}], "method": {"slab": "The slab was cut from a glass that learned NEP potentials quenched from the melt, and that r²SCAN+rVV10 relaxed to zero stress. Its lower part is held, and the cut bonds there are capped with H. The learned PET-MAD-S 1.6 annealed both the glass and the slab's top, and r²SCAN+rVV10 then chose among several forms. For this record DFT relaxed all but the 39 held atoms of the slab's 95 (Si₃₁N₄₁H₁₈F₅), in a periodic cell of 10.73 by 10.87 Å at 87° (1.16 nm²) that is 22.5 Å high. The cell's sides and the held atoms' places were set beforehand, with our DFT code, another plane-wave PAW code.", "dft": "Plane-wave PAW DFT in VASP 6.6.1, with a cutoff of 500 eV, the Γ point alone, Gaussian smearing of 0.01 eV and a dipole correction. Each gas is one molecule in a box, at the same cutoff. The PAW datasets are VASP's C_GW_new, F_GW_new, H_GW, N_GW_new, O_GW_new and Si, whose projectors are applied in real space on slabs. Structures were converged on r²SCAN+rVV10's own forces, to 0.03 eV/Å unless a doubt says otherwise, by our optimiser, in which a learned potential only chooses the next point. Each energy is then a single point from a fresh start, with its total moment held at a whole number. Where a closed shell on a slab had orbitals that polarise easily, or a narrow gap, a start with opposed moments was tried too, and a triplet if that won, if the gap was narrow or, in r²SCAN+rVV10, if one atom had filled and empty levels close together. A molecule with a small gap was tried at other total moments. Other methods began from r²SCAN+rVV10's moments, and on a slab kept an open shell's total. The lowest state is given, and that search can miss a lower one. The values in HSE06-D3(BJ), rev-vdW-DF2 and RPBE are such single points on r²SCAN+rVV10's structures, and not those methods' own minima or saddles. RPBE has no dispersion term, so can put a state that dispersion binds, as it does a large adsorbed molecule, far too high. The values on a finer k-mesh are single points on the same structures. Short launches in RPBE start each run, seed its spins, and print the charges of r²SCAN+rVV10's orbitals, which they then hold still. Their energies and forces, of which VASP can warn, aren't used. HSE06's exact exchange is on VASP's coarser grid (PRECFOCK = Fast), which by an estimate puts about 1% of such cases off by 0.02 to 0.05 eV, or over 10% of a small value.", "search": "Paths were searched with the potential PET-MAD (PET-MAD-S 1.6, learned from r²SCAN without spin), with D3(BJ) added. From 3 choices of reacting atoms it relaxed 112 poses with the bonds half made, tried to climb from 16 of them to saddles, and drove the bonds from 10 other starts, and found 10 paths, repeats included. 3 of the lowest paths were then tried in DFT. The record gives one that runs downhill from the gas if there is one, and otherwise the lowest, preferring those without side reactions. Each saddle has a negative curvature in DFT, and was followed down on both sides. A lower path, or another reaction altogether, may exist. Any barrier between the gas and the path's start wasn't searched for in DFT. Beside those counts, a second search from 40 new starts, with another learned potential, offered DFT no further path. The lowest product was also sought by a second search, from new starts.", "zero_point_terms": "They are harmonic, from the vibrations of 11 atoms at and around the reacting bonds, with all the others held. DFT's are from central differences of 0.03 Å, which soften the turning of an X–H, so that a free H₂'s or HF's reads up to about 200i cm⁻¹. "}, "known_errors": ["Where 17 saddles from the same search were set against experiments, mostly for small molecules on silicon and metals, r²SCAN+rVV10's energy from the gas was off by 0.38 eV on average (70% of their mean size), and too low in 16. Against seven measured activation energies of eliminations from silanes, halodisilanes and germanes in the gas, r²SCAN+rVV10 with zero-point terms was off by 0.18 eV on average (8%), and missed our mark on the changes between like reactions (0.28 eV off, or about 100% of their mean size). On those molecules ωB97M-V (7%) and CCSD(T) (5%) met our marks. The highest step of one atom's removal didn't predict the measured activation energies of eight whole etches of Si and SiO₂, and missed our mark. Three of those, all by halogens or their atoms, had a stage for which no path to a stable product was found, and the other five were off by 0.8 eV on average (about 80%). These checks, and any counts of repeated searches, are from calculations in our DFT code, another code. The quickest 26 of 28 steps that were searched afresh in both codes had the same sort of outcome, though in one a search found only a part of the path. Their r²SCAN+rVV10 barriers and other energies differed by a mean 0.018 eV (under 2%), and by at most 0.05 eV but for two reaction energies (0.13 and 0.28 eV), whose searches probably found different products. The other 2 weren't compared.", "In a random 44 steps with a whole barrier, a harder search from another seed moved that by a mean 0.04 eV (3%), and lowered no highest saddle by over 0.05 eV, but in two it found only a barrier 0.3 or 0.5 eV (5 or 48%) higher. Of eight with a partial or stray path, it lowered one by 1.05 eV (75% of those barriers' mean). Of 11 with no barrier, it gave a saddle in one. ", "Energies are electronic ones, extrapolated to no smearing, with no zero-point, thermal or entropy terms and no spin–orbit coupling. They hold for this slab and coverage, and the slab's size wasn't varied for this case."], "doubts": ["This is one patch of 1.2 nm² of one glass, whose sites differ from each other and from other patches'. Its top has tetrahedra that share an edge, which may be unusually reactive.", "Some of these results are doubtful; see the notes after them."], "reacting_bonds": {"mechanism_searched": "The reacting Si atom gains F, and the N atom from which it parts gains COF.", "site_and_mechanism": "directly", "bonds_to_form": ["Si71–F98", "N70–C96"], "bonds_to_break": ["F98–C96", "Si71–N70"]}, "outcome": "One saddle was found on the path.", "values": [{"quantity": "barrier", "definition": "The energy of the saddle less that of the path's start.", "eV": {"r²SCAN+rVV10": 1.13, "HSE06-D3(BJ)": 1.26, "rev-vdW-DF2": 1.03, "RPBE": 1.12, "r²SCAN+rVV10 on a finer k-mesh": 1.13}, "agreement": "The slab's 3 methods with dispersion span 0.23 eV, or 20% of r²SCAN+rVV10's value.", "zero_point_term_to_add_eV": {"r²SCAN+rVV10": -0.03}}, {"quantity": "saddle's energy from the gas", "definition": "The energy of the saddle less that of the reactants apart. It's negative where the saddle lies below the gas's level.", "eV": {"r²SCAN+rVV10": 0.52, "HSE06-D3(BJ)": 0.77, "rev-vdW-DF2": 0.55, "RPBE": 1.53, "r²SCAN+rVV10 on a finer k-mesh": 0.53}, "agreement": "The slab's 3 methods with dispersion agree on the sign, and span 0.25 eV, or 48% of r²SCAN+rVV10's value. RPBE, without dispersion, has the same sign as r²SCAN+rVV10.", "zero_point_term_to_add_eV": {"r²SCAN+rVV10": 0.02}}, {"quantity": "reverse barrier", "definition": "The energy of the saddle less that of the path's end.", "eV": {"r²SCAN+rVV10": 1.93, "HSE06-D3(BJ)": 1.97, "rev-vdW-DF2": 1.68, "RPBE": 1.84, "r²SCAN+rVV10 on a finer k-mesh": 1.91}, "agreement": "The slab's 3 methods with dispersion span 0.29 eV, or 15% of r²SCAN+rVV10's value.", "zero_point_term_to_add_eV": {"r²SCAN+rVV10": -0.04}}, {"quantity": "largest rise", "definition": "Each method's own largest rise from one state to a later one, between the reactants and the products, among the states that it calculated. In r²SCAN+rVV10 it's from the path's start to the saddle.", "eV": {"r²SCAN+rVV10": 1.13, "HSE06-D3(BJ)": 1.26, "rev-vdW-DF2": 1.03, "RPBE": 1.53, "r²SCAN+rVV10 on a finer k-mesh": 1.13}, "agreement": "The slab's 3 methods with dispersion span 0.23 eV, or 20% of r²SCAN+rVV10's value.", "zero_point_term_to_add_eV": {"r²SCAN+rVV10": -0.03}}, {"quantity": "adsorption energy, as an adduct", "definition": "The energy of the path's start less that of the reactants apart. It's negative where the gas binds, and includes the adduct's new bonds (Si69–O97 at 1.80 Å and N70–C96 at 1.51 Å). Only places near the reacting sites were searched.", "eV": {"r²SCAN+rVV10": -0.6, "HSE06-D3(BJ)": -0.49, "rev-vdW-DF2": -0.48, "RPBE": 0.41, "r²SCAN+rVV10 on a finer k-mesh": -0.59}, "agreement": "The slab's 3 methods with dispersion agree on the sign, and span 0.12 eV, or 20% of r²SCAN+rVV10's value. RPBE, without dispersion, has the opposite sign to r²SCAN+rVV10.", "zero_point_term_to_add_eV": {"r²SCAN+rVV10": 0.05}}, {"quantity": "adsorption energy with no adduct", "definition": "The energy of the adsorbed complex less that of the reactants apart. That is the lowest state found in which the gas has formed no such bond. This case's series take this value.", "eV": {"r²SCAN+rVV10": -0.46}}, {"quantity": "reaction energy", "definition": "The energy of the path's end less that of the reactants apart. It's negative where the step releases energy. The product is the minimum in which this path ends, and may not be the lowest.", "eV": {"r²SCAN+rVV10": -1.4, "HSE06-D3(BJ)": -1.2, "rev-vdW-DF2": -1.13, "RPBE": -0.3, "r²SCAN+rVV10 on a finer k-mesh": -1.38}, "agreement": "The slab's 3 methods with dispersion agree on the sign, and span 0.27 eV, or 19% of r²SCAN+rVV10's value. RPBE, without dispersion, has the same sign as r²SCAN+rVV10.", "zero_point_term_to_add_eV": {"r²SCAN+rVV10": 0.06}}, {"quantity": "reaction energy to the lowest product found", "definition": "The same equation's energy, to the lowest product of a separate search over sites and conformers, which a learned potential proposed and DFT relaxed. No path to that product was calculated. This case's series take this value. Its route or site: directly. In it N70 is bonded to C96, Si69 and Si60; Si71 is bonded to F98, F95, N58 and N66; C96 is bonded to O97, F99 and N70; F98 is bonded to Si71.", "eV": {"r²SCAN+rVV10": -1.5, "HSE06-D3(BJ)": -1.31, "rev-vdW-DF2": -1.22, "RPBE": -0.37, "r²SCAN+rVV10 on a finer k-mesh": -1.48}, "agreement": "The slab's 3 methods with dispersion agree on the sign, and span 0.28 eV, or 19% of r²SCAN+rVV10's value. RPBE, without dispersion, has the same sign as r²SCAN+rVV10."}], "rate_constants": {"about": "log₁₀ of rates in s⁻¹ over one saddle at one site, by harmonic transition-state theory. Each takes its method's energies, and r²SCAN+rVV10's quantum vibrations of the atoms that the zero-point terms cover, with those under 50 cm⁻¹ raised to that. The spread is that of the methods with dispersion. It isn't the whole error, since tunnelling, other paths, anharmonic motion and the other atoms' entropy are left out. None is given where a barrier is too low for the theory, or from a molecule that the method binds by under 3kT. They haven't been checked against measurements, and aren't rates of growth or etching.", "tables": [{"of": "From the gas over the saddle. It's for a free site and an ideal gas at 1 Torr, and holds while adsorbed molecules mostly desorb again. None is given where they would mostly fill the site.", "rates": [{"celsius": 25, "log10_per_second": {"r²SCAN+rVV10": -9.6, "HSE06-D3(BJ)": -13.8, "rev-vdW-DF2": -10.1, "RPBE": -26.7}, "spread_in_decades": 4.2}, {"celsius": 250, "log10_per_second": {"r²SCAN+rVV10": -5.5, "HSE06-D3(BJ)": -7.9, "rev-vdW-DF2": -5.8, "RPBE": -15.2}, "spread_in_decades": 2.4}, {"celsius": 600, "log10_per_second": {"r²SCAN+rVV10": -3.1, "HSE06-D3(BJ)": -4.5, "rev-vdW-DF2": -3.3, "RPBE": -9.0}, "spread_in_decades": 1.4}]}, {"of": "From the path's start over the saddle. The molecule can desorb instead, so this doesn't rank gases by how readily they react.", "rates": [{"celsius": 25, "log10_per_second": {"r²SCAN+rVV10": -5.8, "HSE06-D3(BJ)": -8.1, "rev-vdW-DF2": -4.2, "RPBE": null}, "spread_in_decades": 3.9}, {"celsius": 250, "log10_per_second": {"r²SCAN+rVV10": 2.3, "HSE06-D3(BJ)": 1.0, "rev-vdW-DF2": 3.2, "RPBE": null}, "spread_in_decades": 2.2}, {"celsius": 600, "log10_per_second": {"r²SCAN+rVV10": 6.6, "HSE06-D3(BJ)": 5.8, "rev-vdW-DF2": 7.2, "RPBE": null}, "spread_in_decades": 1.4}]}, {"of": "Backwards from the path's end over the saddle.", "rates": [{"celsius": 25, "log10_per_second": {"r²SCAN+rVV10": -20.1, "HSE06-D3(BJ)": -20.8, "rev-vdW-DF2": -16.0, "RPBE": -18.5}, "spread_in_decades": 4.8}, {"celsius": 250, "log10_per_second": {"r²SCAN+rVV10": -6.4, "HSE06-D3(BJ)": -6.7, "rev-vdW-DF2": -4.0, "RPBE": -5.5}, "spread_in_decades": 2.7}, {"celsius": 600, "log10_per_second": {"r²SCAN+rVV10": 1.0, "HSE06-D3(BJ)": 0.7, "rev-vdW-DF2": 2.4, "RPBE": 1.5}, "spread_in_decades": 1.7}]}]}, "states": {"about": "All of these are r²SCAN+rVV10's, unless a key names another method. An atom's number is its place in the cell, and a bonded neighbour is any atom within about 1.3 times the sum of the covalent radii, which at a saddle can be a mere contact. Energies count from the surface before the step, with any arriving gas far away. An imaginary wavenumber is from DFT's curvature along a direction that the optimiser's model gave, so its size is roughly a lower limit. Stiff vibrations are the harmonic ones above 1300 cm⁻¹, of the atoms around the reacting bonds alone. A slab's gap and edges are those of the whole thin slab at its k-points, surface states and underside included, so they aren't the material's own. Where a molecule has no bound empty level, its LUMO is a state of its box. The dipole is the whole cell's, and is positive where its positive end is on top. Bader's charges are from VASP's smooth valence density, in basins that critic2 found, and in tests lay up to 0.23 e from those of our DFT code (about 6% of Si's, and 10% of H's). ", "in_order": [{"state": "the surface before the step", "is": "a minimum", "lengths_Å": {"Si71–N70": 1.77}, "bonded_neighbours_Å": {"N70": "Si69 1.74, Si71 1.77, Si60 1.79", "Si71": "F95 1.58, N66 1.73, N70 1.77, N58 1.80"}, "bader_charges_e": {"N70": -2.29, "Si71": 3.12}, "gap_eV": {"r²SCAN+rVV10": 4.04, "HSE06-D3(BJ)": 4.96}, "band_edges_from_the_vacuum_eV": {"r²SCAN+rVV10": {"highest_filled": -6.24, "lowest_empty": -2.2}, "HSE06-D3(BJ)": {"highest_filled": -6.93, "lowest_empty": -1.96}}, "dipole_e_Å": -0.63}, {"state": "the arriving gas", "is": "a molecule of COF₂", "lengths_Å": {"F98–C96": 1.32}, "stiff_vibrations_per_cm": [1967], "bonded_neighbours_Å": {"C96": "O97 1.17, F98 1.32, F99 1.32", "F98": "C96 1.32"}, "bader_charges_e": {"C96": 2.46, "F98": -0.65}, "homo_lumo_gap_eV": {"r²SCAN+rVV10": 7.49, "HSE06-D3(BJ)": 9.05}}, {"state": "the adsorbed complex", "is": "a minimum off the path, the lowest that was found with the gas whole, which may lie at another site", "energy_eV": -0.46, "lengths_Å": {"F98–C96": 1.31, "O97–H88": 2.31, "O97–Si60": 3.16}}, {"state": "the path's start", "is": "a minimum", "energy_eV": -0.6, "lengths_Å": {"Si71–F98": 3.07, "N70–C96": 1.51, "F98–C96": 1.34, "Si71–N70": 1.85}, "bonded_neighbours_Å": {"N70": "C96 1.51, Si71 1.85, Si60 1.92, Si69 1.94", "Si71": "F95 1.57, N66 1.71, N58 1.75, N70 1.85", "C96": "O97 1.32, F98 1.34, F99 1.38, N70 1.51, Si69 2.35", "F98": "C96 1.34"}, "bader_charges_e": {"N70": -1.9, "Si71": 3.12, "C96": 2.17, "F98": -0.66, "sum over the atoms from the gas": -0.51}, "gap_eV": {"r²SCAN+rVV10": 4.09, "HSE06-D3(BJ)": 5.01}, "dipole_e_Å": -0.89, "other_bonds_since_the_reactants": "Si69–C96 and Si69–O97 formed"}, {"state": "the saddle", "is": "a saddle", "energy_eV": 0.52, "lengths_Å": {"Si71–F98": 2.02, "N70–C96": 1.42, "F98–C96": 1.66, "Si71–N70": 1.95}, "angles_deg": {"C96–F98–Si71": 93, "N70–Si71–F98": 67, "F98–C96–N70": 91, "Si71–N70–C96": 104}, "imaginary_wavenumber_per_cm": 305, "stiff_vibrations_per_cm": [1510], "bonded_neighbours_Å": {"N70": "C96 1.42, Si60 1.86, Si71 1.95, Si69 1.95", "Si71": "F95 1.61, F98 2.02, N66 1.75, N58 1.78, N70 1.95", "C96": "O97 1.26, F99 1.32, F98 1.66, N70 1.42, Si69 2.32", "F98": "C96 1.66, Si71 2.02"}, "bader_charges_e": {"N70": -1.89, "Si71": 3.12, "C96": 2.12, "F98": -0.66, "sum over the atoms from the gas": -0.53}, "gap_eV": {"r²SCAN+rVV10": 4.17, "HSE06-D3(BJ)": 5.09}, "dipole_e_Å": -0.78, "other_bonds_since_the_reactants": "Si69–C96 and Si69–O97 formed"}, {"state": "the path's end", "is": "a minimum", "energy_eV": -1.4, "lengths_Å": {"Si71–F98": 1.57, "N70–C96": 1.36, "F98–C96": 2.73, "Si71–N70": 3.23}, "stiff_vibrations_per_cm": [1879], "bonded_neighbours_Å": {"N70": "C96 1.36, Si69 1.74, Si60 1.76", "Si71": "F98 1.57, F95 1.59, N58 1.73, N66 1.74", "C96": "O97 1.19, N70 1.36, F99 1.38", "F98": "Si71 1.57"}, "bader_charges_e": {"N70": -1.93, "Si71": 3.18, "C96": 2.17, "F98": -0.84, "sum over the atoms from the gas": -0.52}, "gap_eV": {"r²SCAN+rVV10": 4.14, "HSE06-D3(BJ)": 5.04}, "dipole_e_Å": -1.09}]}, "structures": {"about": "Positions in Å of the reacting groups and the atoms that hold them, with the vacuum along +z. The minima and saddles are r²SCAN+rVV10's. The slab is periodic in its plane, so two bonded atoms may be printed a cell apart.", "the path's start": "N58 0.33 12.23 12.25; Si60 4.42 10.70 12.19; N66 2.79 13.59 12.53; Si69 2.18 9.16 13.16; N70 2.94 10.92 13.40; Si71 1.80 12.36 13.19; F95 1.35 12.79 14.63; C96 3.37 10.42 14.75; O97 3.23 9.11 14.62; F98 2.69 10.95 15.77; F99 4.68 10.79 14.97", "the saddle": "N58 0.31 12.23 12.31; Si60 4.45 10.70 12.15; N66 2.80 13.58 12.57; Si69 2.14 9.20 13.07; N70 2.99 10.94 13.28; Si71 1.74 12.43 13.35; F95 1.15 13.47 14.42; C96 3.17 10.56 14.64; O97 3.10 9.31 14.76; F98 1.76 11.35 15.05; F99 4.03 11.23 15.38", "the path's end": "N58 0.07 12.40 12.26; Si60 4.56 10.59 12.18; N66 2.64 13.55 12.60; Si69 2.20 9.25 12.96; N70 3.45 10.32 13.53; Si71 1.32 12.75 13.39; F95 0.82 13.85 14.41; C96 3.87 10.24 14.82; O97 3.38 9.69 15.75; F98 1.52 11.56 14.39; F99 5.07 10.91 14.96"}, "notes_on_the_results": {"doubts": ["In the path's start a molecule is bonded to Si69, away from the reacting bond. The gas binds there by 0.60 eV in r²SCAN+rVV10, so much of a barrier that counts from there may be its release.", "The path starts from an adduct, with N70–C96 formed already. No saddle was located for that."]}, "run_times": ["search for the lowest product with the learned potential PET-MAD and D3(BJ) (99 atoms): 522 s on 16 vCPUs (AMD EPYC).", "search for the step's paths with the learned potential PET-MAD and D3(BJ) (99 atoms): 1,505 s on 16 vCPUs (AMD EPYC).", "starts for a second search with the learned potential PET-MAD and D3(BJ) (99 atoms): 526 s on 8 vCPUs (AMD EPYC).", "searches for saddles and their ends with a learned potential, and not DFT (99 atoms): 57 s on one shared H100.", "r²SCAN+rVV10 relaxation in VASP, with the learned potential PET-MAD choosing the steps (95 atoms): 328 s on 16 vCPUs (AMD EPYC).", "r²SCAN+rVV10 single point in VASP, after a rough start in RPBE, 16 runs (95 to 99 atoms): 162 to 501 s each on 32 vCPUs (AMD EPYC, Intel Xeon).", "r²SCAN+rVV10 relaxation of a molecule in VASP, with the learned potential PET-MAD choosing the steps (4 atoms): 619 s on 8 vCPUs (AMD EPYC).", "r²SCAN+rVV10 single point of a molecule in VASP, after a rough start in RPBE, 2 runs (4 atoms): 61 to 80 s each on 8 vCPUs (AMD EPYC).", "r²SCAN+rVV10 search for saddles and their ends in VASP, with the learned potential PET-MAD choosing the steps (99 atoms): 2,198 s on 32 vCPUs (AMD EPYC).", "r²SCAN+rVV10 relaxation in VASP, with the learned potential PET-MAD choosing the steps, 7 runs (99 atoms): 176 to 2,927 s each on 32 vCPUs (AMD EPYC, Intel Xeon).", "first guesses at the step's saddles with the learned potential PET-MAD and D3(BJ) (99 atoms): 491 s on 16 vCPUs (AMD EPYC).", "relaxations with a learned potential, and not DFT (99 atoms): 48 s on one shared H100.", "checks of the proposed structures with the learned potential PET-MAD and D3(BJ) (99 atoms): 45 s on 8 vCPUs (AMD EPYC).", "rev-vdW-DF2 single point in VASP, after a rough start in RPBE, 5 runs (95 to 99 atoms): 93 to 136 s each on 16 vCPUs (AMD EPYC, Intel Xeon).", "RPBE single point in VASP, after a rough start in RPBE, 5 runs (95 to 99 atoms): 90 to 152 s each on 16 vCPUs (AMD EPYC, Intel Xeon).", "HSE06-D3(BJ) single point in VASP, after a rough start in RPBE, 5 runs (95 to 99 atoms): 189 to 282 s each on 32 vCPUs (AMD EPYC).", "rev-vdW-DF2 single point of a molecule in VASP, after a rough start in RPBE (4 atoms): 43 s on 8 vCPUs (AMD EPYC).", "RPBE single point of a molecule in VASP, after a rough start in RPBE (4 atoms): 26 s on 8 vCPUs (AMD EPYC).", "HSE06-D3(BJ) single point of a molecule in VASP, after a rough start in RPBE (4 atoms): 36 s on 8 vCPUs (AMD EPYC).", "r²SCAN+rVV10 force constants by finite differences in VASP, 4 runs (95 to 99 atoms): 1,854 to 3,318 s each on 32 vCPUs (AMD EPYC, Intel Xeon).", "r²SCAN+rVV10 force constants by finite differences in VASP (4 atoms): 555 s on 8 vCPUs (AMD EPYC)."]}